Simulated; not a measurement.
{"formula": "Cs2RbBi2Br9", "space_group": "P321", "property": "refractive index and optical absorption", "method": {"name": "r²SCAN with spin–orbit coupling, by independent particles, with the shift that would give HSE06's gap without the coupling, and without excitons, local fields or phonons", "program": "dft", "known_error": "In our tests it missed 15 measured gaps of compounds of Tl, Pb or Bi by 0.4 eV on average, mostly too low, and eight refractive indices were 4% too high."}, "notes": ["Each transition is smeared by 0.1 eV, which limits how well an onset is placed.", "The remaining notes are on the crystal's structure and ground state.", "Without spin–orbit coupling, the gap in r²SCAN+rVV10 of a compound of Pb, Bi or Po can be far wider than the real one, as it is in PbTe and Bi₂Te₃.", "With spin–orbit coupling a gap in r²SCAN+rVV10 is usually too narrow, so it needn't be nearer the real one than the gap without."], "values": {"refractive_index_at_long_wavelengths": 2.11, "electronic_permittivity": 4.44, "refractive_index_at_589_nm": 2.33, "refractive_index_at_589_nm_by_polarisation": {"across c": 2.33, "along c": 2.34}, "birefringence_at_long_wavelengths": 0.003, "birefringence_at_589_nm": 0.009, "abbe_number": null, "onset_of_direct_absorption_at_1_per_μm_eV": 2.52, "onset_above_band_gap_eV": 0.19, "onset_of_direct_absorption_at_10_per_μm_eV": 2.67, "direct_absorption_at_589_nm_per_μm": 0, "efficiency_of_an_ideal_solar_cell_0.5_μm_thick_by_direct_absorption_percent": 11.0}, "structure": {"cell": {"a": 7.875, "c": 9.788}, "sites": [["Cs", "2d", "1/3", "2/3", 0.3369], ["Rb", "1a", 0, 0, 0], ["Bi", "2d", "1/3", "2/3", 0.8087], ["Br", "3e", 0.4526, 0, 0], ["Br", "6g", 0.1495, 0.8225, 0.6612]], "relaxed_in": "r²SCAN+rVV10", "starting_structure": "a calculated one, made by putting other elements into a structure from the Materials Project or the Crystallography Open Database and relaxing it with the learned potential PET-OMat"}, "ground_state": {"method": "r²SCAN+rVV10", "program": "dft", "energy_above_hull_meV_per_atom": 10, "magnetic_order": "none"}, "notes_on_the_results": {"notes": ["Every transition is moved up by 0.35 eV, which without the coupling would make the least direct gap 3.25 eV, as in HSE06. The coupling narrows r²SCAN's least direct gap by 0.73 eV, to 2.17 eV, which the shift makes 2.52 eV. It narrows r²SCAN's band gap by 0.89 eV, and the same change turns the 3.23 eV in HSE06 into 2.33 eV.", "All polarisations reach 1 per μm together, at 2.52 eV.", "Up to 10 eV, the mean ε₂, smoothed by 0.1 eV, has peaks of 3.2 at 3.1 eV, 4.3 at 4.4 eV, 2.9 at 5.6 eV and 4.1 at 8.4 eV.", "The mean index rises by 0.4246 from 656 to 486 nm, for an Abbe number of 3.1, which doesn't count, since the crystal absorbs at or near those wavelengths.", "Sunlight (AM1.5G) offers 8.5 mA/cm² above the band gap of 2.33 eV, of which a film 500 nm thick on a mirror, with no reflection at its front, absorbs 5.9 by direct transitions. With only the radiative loss of a perfect absorber with that gap, a film's efficiency would be 11.0%.", "Without the coupling, by the same functional and shift, absorption would reach 1 per μm at 3.29 eV, which is 0.06 eV above its band gap of 3.23 eV; the spread between polarisations would be 0.19 eV; the index at 589 nm would be 2.17; the Abbe number would be 10.5; a film's efficiency would be 2.2%."]}, "run_times": {"this_property": ["r²SCAN single point, 2 runs (14 atoms): 13 s (18 k-points) and 23 s (100 k-points) on 4 vCPUs (Intel Xeon).", "r²SCAN single point with band energies (14 atoms, 18 k-points, bands at 45 k-points): 20 s on 16 vCPUs (Intel Xeon).", "r²SCAN single point with band energies (14 atoms, 18 k-points, bands at 15 k-points): 20 s on 4 vCPUs (Intel Xeon).", "HSE06 single point with band energies (14 atoms, 18 k-points, bands at 4 k-points): 69 s on 16 vCPUs (Intel Xeon).", "r²SCAN+SOC single point with band energies (14 atoms, 18 k-points, with a search for the band edges over many further k-points): 29 s on 16 vCPUs (Intel Xeon).", "r²SCAN+SOC single point with independent-particle optics (14 atoms, 4×4×4 k-mesh, 12×12×12 k-mesh for the optics, 298 bands): 23 min on 16 vCPUs (Intel Xeon).", "r²SCAN single point with independent-particle optics (14 atoms, 4×4×4 k-mesh, 12×12×12 k-mesh for the optics, 149 bands): 2.8 min on 16 vCPUs (Intel Xeon).", "r²SCAN single point with independent-particle optics (14 atoms, 36 k-points, 149 bands, k·p interpolation between the k-points): 63 s on 4 vCPUs (Intel Xeon).", "Together these used 7.6 vCPU-hours."]}}